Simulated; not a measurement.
{"formula": "Tl2TeI2Cl4", "space_group": "I4/m", "property": "Bader charges", "method": {"name": "r²SCAN+rVV10, with Bader's analysis of the density", "program": "our DFT code", "known_error": "In our tests on over 100 crystals, our DFT code's and VASP's mean charges of an element differed by 0.01 e in the median, and by about 0.3 e at most, in perchlorates, where our DFT code's match a calculation with all the electrons."}, "notes": ["A Bader charge is not an oxidation state: in a salt it's usually smaller, and in an alloy it also counts how the atoms share the space.", "Our own script averages the atoms' charges, and gives any maximum of the density on a bond between two like atoms of a non-metal or metalloid to those atoms.", "The values leave out spin–orbit coupling.", "The remaining notes are on the crystal's structure and ground state.", "Without spin–orbit coupling, the gap in r²SCAN+rVV10 of a halide of Tl or Pb is typically about 10% too narrow."], "values": {"mean_charges_e": {"Tl": 0.72, "Te": 1.54, "I": -0.33, "Cl": -0.58}, "mean_basin_volumes_Å3": {"Tl": 31.7, "Te": 18.7, "I": 42.5, "Cl": 30.2}}, "structure": {"cell": {"a": 7.208, "c": 11.088}, "sites": [["Tl", "4d", 0, 0.5, 0.25], ["Te", "2a", 0, 0, 0], ["I", "4e", 0, 0, 0.2657], ["Cl", "8h", 0.1764, 0.3064, 0]], "relaxed_in": "r²SCAN+rVV10", "starting_structure": "a calculated one, made by putting other elements into a structure from the Materials Project or the Crystallography Open Database and relaxing it with the learned potential PET-OMat"}, "ground_state": {"method": "r²SCAN+rVV10", "program": "our DFT code", "energy_above_hull_meV_per_atom": 8, "magnetic_order": "none"}, "run_times": {"this_property": ["Our DFT code, r²SCAN+rVV10 single point with Bader charges (9 atoms, 5×5×5 k-mesh): 27 s on 4 vCPUs (Intel Xeon)."]}}